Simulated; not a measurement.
{"formula": "MgCrZn4", "space_group": "F-43m", "property": "orbital make-up of the electronic states", "method": {"name": "r²SCAN, with Löwdin's projections of the states", "program": "our DFT code", "known_error": "In our tests on 61 crystals, our DFT code and VASP agreed within 0.05 eV on a centre and 1 point on a share nine times in ten, but another choice of orbitals often changes a share by 10 to 60% of itself, and typically moves a centre by 0.1 eV, or by 0.3 for an early metal's d and 0.7 for a metal's p."}, "notes": ["Our DFT code projects the states on free atoms' orbitals, made orthogonal by Löwdin's method, and our own script averages over energy, so counts and shares are approximate.", "A shell's centre is the mean energy of the middle 80% of its filled states, over all its element's atoms, and its marks are the means around their 10% and 90% points. Its count includes its share of the bonds, so a formally empty shell has one too.", "In our tests against measurement (in arXiv:1505.05245 and arXiv:2007.11150), r²SCAN put the d states of Zn and Cd 1.6 to 3.2 eV too high.", "Energies are from the Fermi level, and states are counted down to −17 eV. A shell may have gaps between its marks, so its centre is a mean and needn't be a level. Weight in a distant band can pull a mark far out, and the centre too.", "Densities of states are of both spins, and are converged to about 5%, except beside narrow peaks and in dips. Those at the Fermi level are averaged over about 0.1 eV, so beside a steep edge they take in its tail.", "The remaining notes are on the crystal's structure and ground state.", "r²SCAN puts the magnetic metals Cr, Fe and Co too low in energy beside many of their compounds, so one that has been made can seem unstable, most of all where that element is among its competing phases.", "r²SCAN can give a metal moments that are too large, or that the real one lacks, and can choose the wrong order."], "caution": "Some of these results are doubtful; see the notes after them.", "structure": {"cell": {"a": 7.144}, "sites": [["Mg", "4a", 0, 0, 0], ["Cr", "4c", 0.25, 0.25, 0.25], ["Zn", "16e", 0.6245, 0.6245, 0.6245]], "relaxed_in": "r²SCAN", "starting_structure": "a calculated one from the Alexandria database"}, "values": {"filled_shells": {"Cr 3d": {"electrons_per_atom": 5.2, "centre_eV": -2.05, "lower_mark_eV": -3.8, "upper_mark_eV": -1.1}, "Zn 3d": {"electrons_per_atom": 10.0, "centre_eV": -7.9, "lower_mark_eV": -8.6, "upper_mark_eV": -7.4}}, "states_at_the_fermi_level_per_eV_per_atom": 0.19, "mean_states_per_eV_per_atom_in_ranges_from_the_fermi_level": {"−1.5 to 0 eV": 0.36, "−0.3 to 0 eV": 0.17, "0 to 0.3 eV": 0.22, "0 to 1.5 eV": 0.29}, "shares_at_the_fermi_level_percent": {"Cr 3d": 31, "Zn 3d": 2, "the rest": 67}, "states_at_the_fermi_level_per_eV_per_atom_of_its_element": {"Cr 3d": 0.36, "Zn 3d": 0.005}}, "ground_state": {"method": "r²SCAN", "program": "our DFT code", "energy_above_hull_meV_per_atom": 37, "magnetic_order": "ferromagnetic"}, "notes_on_the_results": {"notes": ["Within 1.5 eV of the Fermi level the density of states, per eV and atom and averaged over about 0.1 eV, is highest (0.78) at the lower end of that range. Within 1.5 eV of the Fermi level it is lowest (0.17) at −0.20 eV.", "The rest of the states lies in shells that aren't named, such as most elements' outer s, or in no orbital, as between the atoms. At the Fermi level it is so large that the named shells are a poor description. Most metals' empty p shells aren't projected on, so their neighbours' counts and shares take in part of that weight."]}, "run_times": {"this_property": ["Our DFT code, r²SCAN single point with density of states (6 atoms, 9×9×9 k-mesh, 16×16×16 k-mesh for the density of states, spin-polarised): 48 s on 4 vCPUs (Intel Xeon)."]}}